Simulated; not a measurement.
{"formula": "(NH4)2PtI6", "space_group": "Fm-3m", "property": "band gap", "method": {"name": "HSE06, without phonons or spin–orbit coupling, but for the values that name the coupling", "program": "dft", "known_error": ""}, "notes": ["The change that spin–orbit coupling makes to the gap is from HSE06 made self-consistent with it."], "values": {"band_gap_eV": 0.92, "gap_type": "indirect, but nearly direct", "valence_top_at": "Γ", "conduction_bottom_at": "X", "least_direct_gap_eV": 0.94, "least_direct_gap_at": "X", "band_gap_with_spin_orbit_eV": 0.82, "gap_type_with_spin_orbit": "indirect", "least_direct_gap_with_spin_orbit_eV": 0.99}, "measured": ["Measured: band gap 1.36 eV (cubic vacancy-ordered double perovskite, UV-vis absorption)."], "structure": {"cell": {"a": 11.109}, "sites": [["N", "8c", 0.25, 0.25, 0.25], ["H", "32f", 0.3034, 0.3034, 0.3034], ["Pt", "4a", 0, 0, 0], ["I", "24e", 0.2415, 0, 0]], "relaxed_in": "r²SCAN+rVV10", "starting_structure": "a calculated one, made by putting other elements into a structure from the Materials Project or the Crystallography Open Database and relaxing it with the learned potential PET-OMat"}, "ground_state": {"method": "r²SCAN+rVV10", "program": "dft", "energy_above_hull_meV_per_atom": 0, "band_gap_eV": 0.36, "band_gap_with_spin_orbit_eV": 0.3, "magnetic_order": "none"}, "notes_on_the_results": {"notes": ["The coupling changes the ground state's gap by at most a third, and on average narrows its direct gaps by under a third of the least one, so the bands are taken not to be inverted by it."]}, "run_times": {"this_property": ["HSE06 single point, 3 runs (17 atoms): from 26 s (3×3×3 k-mesh) to 34 s (4×4×4 k-mesh) on 16 vCPUs (Intel Xeon), summing to 91 s.", "HSE06 single point with band energies (17 atoms, 3×3×3 k-mesh, bands at 3 k-points): 37 s on 16 vCPUs (Intel Xeon).", "HSE06+SOC single point with band energies, 2 runs (17 atoms, 3×3×3 k-mesh): 1.8 min (bands at 1 k-point) and 3.5 min (bands at 3 k-points) on 32 vCPUs (Intel Xeon).", "Together these used 3.4 vCPU-hours."]}}